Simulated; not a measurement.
{"formula": "CuZnO(AsO4)", "space_group": "Pnnm", "property": "magnetic ground state among collinear orders", "method": {"name": "r²SCAN", "program": "dft", "known_error": "On insulators without a U in our tests, it told rightly whether a magnet has a net moment or is an antiferromagnet in 124 of 135, missed measured ordered moments by 0.4 μB on average, and gave an order to 9 of 22 that really have none. Its competing phases and elements may have used any of our builds. Put on one zero, their energies agreed within 0.13 meV per atom in nine of ten, but about one magnetic run in fifty ended in another state."}, "notes": ["The gap of an oxide of Zn, Cd, In or tetravalent Sn in r²SCAN is often half the real one."], "values": {"magnetic_order": "none", "kind_of_order_is_decided_in_this_method": true, "net_moment_μB_per_formula_unit": 0.0}, "structure": {"cell": {"a": 8.566, "b": 8.685, "c": 5.723}, "sites": [["Cu", "4e", 0, 0, 0.2451], ["Zn", "4g", 0.3514, 0.1109, 0], ["As", "4g", 0.272, 0.7466, 0], ["O", "4g", 0.1155, 0.0671, 0], ["O", "4g", 0.3755, 0.5723, 0], ["O", "4g", 0.4049, 0.8898, 0], ["O", "8h", 0.1617, 0.7518, 0.239]], "relaxed_in": "r²SCAN", "starting_structure": "a calculated one from the Alexandria database"}, "ground_state": {"method": "r²SCAN", "program": "dft", "energy_above_hull_meV_per_atom": 51}, "notes_on_the_results": {"notes": ["No lower state came from starting with parallel or opposed spins."]}}